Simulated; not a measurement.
{"formula": "HfMnRu2", "space_group": "P4/mmm", "property": "plasma frequency and Fermi velocity", "method": {"name": "r²SCAN", "program": "The DFT code and BoltzTraP2 26.3.1", "known_error": "In our tests on 28 metals, its plasma frequencies missed the measured ones by 13% in the median and were mostly too high, most of all in the magnets Fe and FeSn, at 1.7 and 2.6 times the measured."}, "notes": ["BoltzTraP2 interpolated the bands from 315 irreducible k-points. The sums over the Fermi surface are at 300 K, without spin–orbit coupling. The plasma frequency is Drude's, unscreened. All electrons are taken to have one mean free path λ, which isn't calculated. Correlations that make electrons heavier are left out.", "These are the figures of the magnetic order that is given, and can change much with that order.", "The remaining notes are on the crystal's structure and ground state.", "r²SCAN can give a metal moments that are too large, or that the real one lacks, and can choose the wrong order."], "structure": {"cell": {"a": 4.376, "c": 3.182}, "sites": [["Hf", "1a", 0, 0, 0], ["Mn", "1c", 0.5, 0.5, 0], ["Ru", "2e", 0, 0.5, 0.5]], "relaxed_in": "r²SCAN", "starting_structure": "a calculated one from the Alexandria database"}, "values": {"plasma_frequency_eV": 4.75, "rms_fermi_velocity_1e5_m_per_s": 5.38, "resistivity_times_mean_free_path_1e-16_ohm_m2": 13.0, "lowest_plasma_frequency_eV": 4.63, "highest_plasma_frequency_eV": 4.99, "resistivity_times_mean_free_path_along_best_axis_1e-16_ohm_m2": 12.1, "resistivity_times_mean_free_path_along_worst_axis_1e-16_ohm_m2": 13.6, "spin_polarisation_of_current_percent": 1}, "ground_state": {"method": "r²SCAN", "program": "dft", "energy_above_hull_meV_per_atom": 16, "magnetic_order": "ferromagnetic"}, "notes_on_the_results": {"notes": ["The plasma frequency is 4.63 eV in the ab plane and 4.99 along c, with a root mean square of 4.75.", "The resistivity times λ is 13.6 × 10⁻¹⁶ Ω m² in the ab plane and 12.1 along c, with a harmonic mean of 13.0.", "The mean plasma frequency is 3.39 eV for the majority spin and 3.34 eV for the minority spin, which add in squares. In these sums the two spins have 0.35 and 0.11 states per eV and atom, with root-mean-square velocities of 4.37 and 7.85 × 10⁵ m/s. With one relaxation time, the current's spin polarisation is 1%, in favour of the majority spin."]}, "run_times": {"this_property": ["r²SCAN single point with band energies, 3 runs (4 atoms, 3,456 k-points, spin-polarised): from 16 s (bands at 315 k-points) to 18 s (bands at 125 k-points) on 16 vCPUs (AMD EPYC), summing to 51 s.", "BoltzTraP2, band interpolation and Boltzmann transport, 2 runs (4 atoms, 12 bands): 20 s (125 irreducible k-points) and 22 s (315 irreducible k-points) on 4 vCPUs (AMD EPYC).", "Together these used 16 vCPU-minutes."]}}